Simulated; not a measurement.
{"formula": "Rb2AuBr7", "space_group": "I4/mmm", "property": "refractive index and optical absorption", "method": {"name": "r²SCAN+rVV10 by independent particles, moved to HSE06's gap, without excitons, local fields, phonons or spin–orbit coupling", "program": "dft", "known_error": "In our tests on 54 crystals with direct gaps over 1.2 eV, it missed the refractive index measured below the gap by 3% on average, while Abbe numbers were about a quarter too high, and absorption near the edge was often only half the measured."}, "notes": ["Local fields, which are strong in a molecule or a molecular ion, would lower the index most along its bonds, and can halve the birefringence. If p, d or f levels of Au form a band edge, spin–orbit coupling mixes them, which can shrink the spread between polarisations.", "The onsets share the error of HSE06's gap. In our one test on a compound with trivalent Cu, Ag or Au, the mixed-valent AgO, HSE06's gap was a few tenths of an eV narrower than the measured one, though it often overstates other metals' gaps between d levels.", "Coordinates of k are in the reciprocal axes of the conventional cell.", "The remaining notes are on the crystal's structure and ground state.", "In our tests on compounds of Rh, Ir, Pd, Pt or Au with oxygen or a halogen, the gap in r²SCAN+rVV10 was typically 30 to 50% narrower than HSE06's, which may itself be too wide."], "values": {"refractive_index_at_long_wavelengths": 2.45, "electronic_permittivity": 6.02, "refractive_index_at_589_nm": 3.41, "refractive_index_at_589_nm_by_polarisation": {"across c": 3.47, "along c": 3.35}, "birefringence_at_long_wavelengths": 0.259, "birefringence_at_589_nm": 0.122, "abbe_number": null, "onset_of_direct_absorption_at_1_per_μm_eV": 1.96, "onset_above_band_gap_eV": 0.14, "onset_of_direct_absorption_at_10_per_μm_eV": 2.03, "direct_absorption_at_589_nm_per_μm": 13, "efficiency_of_an_ideal_solar_cell_0.5_μm_thick_by_direct_absorption_percent": 21.6}, "structure": {"cell": {"a": 7.924, "c": 11.156}, "sites": [["Rb", "4d", 0, 0.5, 0.25], ["Au", "2a", 0, 0, 0], ["Br", "2b", 0, 0, 0.5], ["Br", "4e", 0, 0, 0.2715], ["Br", "8h", 0.2197, 0.2197, 0]], "relaxed_in": "r²SCAN+rVV10", "starting_structure": "a calculated one from the Alexandria database"}, "ground_state": {"method": "r²SCAN+rVV10", "program": "dft", "energy_above_hull_meV_per_atom": 38, "magnetic_order": "none"}, "notes_on_the_results": {"notes": ["Every transition is moved up by 0.60 eV, which makes the least direct gap 1.96 eV, as in HSE06. The band gap in HSE06 is 1.81 eV, and without phonons nothing is absorbed between the two.", "The transition across r²SCAN+rVV10's least direct gap, at the zone-boundary point k = (0.5, 0.5, 0.5), is allowed: its Kane energy 2|p|²/m is 3.61 eV, as a mean over polarisations (5.4 across c and 0.00 along c). That is summed over the 2 transitions within about 0.03 eV of the lowest.", "Some polarisation reaches 1 per μm at 1.96 eV, and at 2.54 eV all of them do, a spread of 0.59 eV. By axis, it is first reached at 1.96 eV across c and 2.54 eV along c.", "Up to 9 eV, the mean ε₂, smoothed by 0.1 eV, has peaks of 13 at 2.8 eV, 3.6 at 4.2 eV, 1.5 at 6.5 eV and 4.6 at 8.6 eV.", "Light of 589 nm lies above the direct gap, so the index there is the real part of a complex one, which we haven't tested and which can change fast with the wavelength. The mean index doesn't rise from 656 nm to 486, where it is 3.23 and 2.70, so it has no Abbe number.", "Sunlight (AM1.5G) offers 19.3 mA/cm² above the band gap of 1.81 eV, of which a film 500 nm thick on a mirror, with no reflection at its front, absorbs 15.6 by direct transitions. With only the radiative loss of a perfect absorber with that gap, a film's efficiency would be 21.6%.", "In hindsight, the test on AgO probably shows no error of HSE06's."]}, "run_times": {"this_property": ["HSE06 single point with band energies (10 atoms, 75 k-points, bands at 7 k-points): 34 s on 16 vCPUs (Intel Xeon).", "r²SCAN+rVV10 single point with independent-particle optics (10 atoms, 75 k-points, 103 bands, k·p interpolation between the k-points): 52 s on 4 vCPUs (Intel Xeon).", "r²SCAN+rVV10 single point with independent-particle optics (10 atoms, 75 k-points, 1 k-point for the optics, 18 empty bands): 35 s on 4 vCPUs (Intel Xeon).", "Together these used 15 vCPU-minutes."]}}